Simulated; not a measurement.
{"formula": "TiCrIrAl", "space_group": "F-43m", "property": "Mössbauer parameters", "of": {"nucleus": "193Ir"}, "method": {"name": "r²SCAN", "program": "dft", "known_error": "These runs use the DFT code's usual PAW data, as the ground state did."}, "notes": ["The hyperfine field rests on the calculated magnetic order, leaves out its orbital and dipolar parts, which can be as large, and isn't given as a value. It has hardly been tested at this nucleus, and may be several times off.", "Spin–orbit coupling is left out, which can move the gradients at and beside Ir. In our tests it moved some heavy elements' by next to nothing, and Bi's in Bi₂Se₃ by over half.", "The gradients are those of the magnetic state, whose order, uneven filling of the orbitals or slight distortion can give a site a gradient or an asymmetry that the structure's symmetry forbids.", "A range runs over a site's atoms, which the magnetic state makes differ.", "The remaining notes are on the crystal's structure and ground state.", "r²SCAN puts the magnetic metals Cr, Fe and Co too low in energy beside many of their compounds, so one that has been made can seem unstable, most of all where that element is among its competing phases.", "r²SCAN can give a metal moments that are too large, or that the real one lacks, and can choose the wrong order."], "caution": "The crystal's structure or ground state is in some doubt; see the notes after the results.", "structure": {"cell": {"a": 6.081}, "sites": [["Ti", "4a", 0, 0, 0], ["Cr", "4c", 0.25, 0.25, 0.25], ["Ir", "4d", 0.75, 0.75, 0.75], ["Al", "4b", 0.5, 0.5, 0.5]], "relaxed_in": "r²SCAN", "starting_structure": "a calculated one from the Open Quantum Materials Database"}, "values": {"sites": {"Ir": {"isomer_shift_mm_per_s": {"from": 0.76, "to": 0.91}, "quadrupole_splitting_mm_per_s": -0.08, "Vzz_1e21_V_per_m2": {"from": -0.52, "to": -0.49}, "asymmetry": 0, "Vzz_axis": "along ⟨111⟩ (along its bonds to Al and Ti)", "contact_hyperfine_field_T": null}}}, "ground_state": {"method": "r²SCAN", "program": "dft", "energy_above_hull_meV_per_atom": 38, "magnetic_order": "ferromagnetic", "kind_of_order_is_decided_in_this_method": false}, "notes_on_the_results": {"notes": ["The parameters are for atoms at rest. Velocities are for the γ ray of 73 keV. The splitting has the sign of eQVzz, for the ground level's tabulated quadrupole moment Q of +751 mb (Stone, IAEA, INDC(NDS)-0833, 2021).", "At Ir the calculation gives a contact hyperfine field of −50.1 to −46.8 T, counted as positive along the crystal's net spin moment.", "By Löwdin's projections in the DFT code, Ir's d orbitals hold 8.00 electrons, and dxy + dx²−y² − (dxz + dyz)/2 − dz² is −0.01, with z along the axis of Vzz. These counts move charge from anions to cations, so they compare only between sites with like neighbours, and to about 0.03 electron. A positive imbalance makes Vzz more positive, but uneven p orbitals, which aren't counted, often outweigh it.", "The isomer shift is against Ir metal, from the density at the nucleus by a straight line that is fitted to the measured shifts of 7 sites. So few sites make the known error itself unsure, and five of them are complex ions, which we calculated in salts of our own choice.", "The structure's symmetry would allow no gradient at Ir, but the calculated crystal lies slightly off that symmetry, by too little to be shown.", "The remaining notes are on the crystal's structure and ground state.", "The magnetic order is undecided, since the lowest states are too close to rank with confidence.", "A distortion to a lower symmetry shifts atoms by up to 0.06 Å, which is averaged out in the structure that is given.", "Spin–orbit coupling takes the ground state's density of states at the Fermi level from 0.69 to 0.29 per eV per atom. So large a change may come from a sharp peak, and is then unreliable."]}, "run_times": {"this_property": ["r²SCAN single point with electric field gradients (16 atoms, 1,024 k-points, spin-polarised): 3.0 min on 16 vCPUs (Intel Xeon).", "r²SCAN single point with electric field gradients on a coarser k-mesh as a check (16 atoms, 432 k-points, spin-polarised): 2.8 min on 4 vCPUs (Intel Xeon).", "r²SCAN single point (16 atoms, 1,024 k-points, spin-polarised): 2.5 min on 16 vCPUs (AMD EPYC).", "Together these used 99 vCPU-minutes."]}}